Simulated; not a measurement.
{"formula": "ZnAl2O4", "space_group": "Fd-3m", "property": "the band gap as a Kohn–Sham gap plus an explicit derivative discontinuity", "method": {"name": "the GLLB-SC potential, starting from the crystal as relaxed in r²SCAN", "program": "GPAW 26.7.0", "run_in": "GLLB-SC", "in_general": "Kuisma and colleagues' potential (2010) models exact exchange, and jumps when an electron is added. It runs self-consistently on the ground state's structure, in any antiferromagnetic order, without spin–orbit coupling. Against measured gaps (Tran and Blaha's list, 2017), at measured cells, ours err by 0.35 eV without bias for 29 common s–p semiconductors. They average 0.8 eV too high for 19 wide-gap insulators, and 0.9 too low for four copper(I) compounds. GPAW gives the levels and the discontinuity, and our own scripts find the band edges. Any check in JDFTx uses pseudopotentials from an atomic solver of our own, since it can't read GPAW's files."}, "values": {"band_gap_in_GLLB-SC_in_eV": 6.78, "excess_of_the_least_direct_gap_over_the_band_gap_in_GLLB-SC_in_eV": 0}, "structure": {"origin_choice": 2, "cell": {"a": 8.079}, "sites": [["Zn", "8a", 0.125, 0.125, 0.125], ["Al", "16d", 0.5, 0.5, 0.5], ["O", "32e", 0.2641, 0.2641, 0.2641]], "relaxed_in": "r²SCAN", "starting_structure": "a measured one from the Crystallography Open Database"}, "notes_on_the_results": {"notes": ["Band gap in GLLB-SC, by GPAW, on the structure that r²SCAN gave: 6.78 eV, direct, at Γ.", "The Kohn–Sham levels lie 4.89 eV apart, and the derivative discontinuity raises the empty ones by 1.89 eV.", "Band gap in r²SCAN itself, by our DFT code in the ground state: 4.77 eV, direct, at Γ."]}, "run_times": {"this_calculation": ["GPAW, GLLB-SC ground state and band-edge search (14 atoms, 4×4×4 k-mesh): 2.1 min on 16 vCPUs (AMD EPYC)."]}}